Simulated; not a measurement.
{"formula": "SrPdP", "space_group": "P6_3/mmc", "property": "surface energy and work function", "of": {"face": "(1 0 -1 0)", "termination": "half a plane of Sr, with PdP at 1.19 Å beneath it as cut"}, "method": {"name": "r²SCAN on a slab", "program": "dft", "known_error": "In our r²SCAN tests, work functions were 0.2 eV too low on average and up to 0.7 (37 faces of 16 crystals), and five elements' mean surface energies within 21% of measurement; compounds' are untested."}, "notes": ["Those differ slightly, which adds to the error of any difference between the runs, and can by itself fail a check.", "The surface stress is rough: in our test on one face of a metal, it went from 0.8 to 1.9 N/m with the mesh and the thickness.", "The cut leaves half of one plane on each side, and a face that ends in a whole plane can have very different values.", "The cut breaks 16.2 Sr–P (3.27 Å), 16.2 Sr–Pd (3.27 Å) and 5.4 Pd–P (2.39 Å) bonds per nm², for the two new faces together.", "The slab is bare and stoichiometric. A learned potential (PET-OMat) chose its cut and starting positions, from which r²SCAN relaxed it. A reconstruction may have been missed, and no other thickness was tried."], "values": {"surface_energy_J_per_m2": 1.26, "work_function_eV": 2.52, "tensile_surface_stress_averaged_over_directions_N_per_m": -0.1, "outer_atoms_move_out_from_slab_middle_A": {"Sr": -0.29}}, "structure": {"cell": {"a": 4.135, "c": 8.932}, "sites": [["Sr", "2a", 0, 0, 0], ["Pd", "2c", "1/3", "2/3", 0.25], ["P", "2d", "1/3", "2/3", 0.75]], "relaxed_in": "r²SCAN", "starting_structure": "a calculated one from the Materials Cloud three-dimensional crystals database, as copied in the data set Massive Atomic Diversity", "slab": {"atoms": 24, "thickness_A": 14.3, "surface_cell": {"a": 4.14, "b": 8.93, "gamma": 90.0}}}, "ground_state": {"method": "r²SCAN", "program": "dft", "energy_above_hull_meV_per_atom": 0, "magnetic_order": "none"}, "notes_on_the_results": {"notes": ["Another cut of this face gives 1.24 J/m²."]}, "run_times": {"this_property": ["The learned potential PET-OMat, first guess at the structure, which DFT may not use (6 atoms): 8 s on 4 vCPUs (AMD EPYC).", "The learned potential PET-OMat, screening and relaxations of candidate slabs, 3 runs (at most 112 atoms): from 23 s (1 face) to 3.6 min (13 faces) on 16 vCPUs (AMD EPYC), summing to 4.6 min.", "r²SCAN relaxation in a fixed cell, 4 runs (cell with vacuum, 5 steps): from 28 s to 55 s (both of those: 24 atoms, 45 k-points) on 16 vCPUs (AMD EPYC), summing to 2.6 min.", "r²SCAN single point, 4 runs: from 31 s (12 atoms, 896 k-points) to 65 s (24 atoms, 98 k-points, cell with vacuum) on 16 vCPUs (AMD EPYC), summing to 3.0 min.", "r²SCAN single point, 2 runs (6 atoms): 52 s (1,862 k-points) and 73 s (1,680 k-points) on 4 vCPUs (AMD EPYC).", "r²SCAN single point (24 atoms, 112 k-points, cell with vacuum): 58 s on 16 vCPUs (AMD EPYC).", "Together these used 3.1 vCPU-hours.", "These runs were for 4 cuts of its faces together."]}}